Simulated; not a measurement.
{"formula": "Zr3Cu5Al6", "space_group": "Pmmn", "property": "magnetic ground state among collinear orders", "method": {"name": "r²SCAN", "program": "dft", "known_error": "On metals with no moment on V to Ni or in an f shell in our tests, it told rightly whether a magnet has a net moment or is an antiferromagnet in 4 of 7, gave moments to 7 of 18 that have no magnetic order, and made weak magnets' moments several times too large. Its competing phases and elements may have used any of our builds. Put on one zero, their energies agreed within 0.13 meV per atom in nine of ten, but about one magnetic run in fifty ended in another state."}, "notes": ["The moments are spins alone, and a site's is that within a sphere whose radius is about 0.4 of its atom's shortest bond.", "A label such as Zr1 counts that element's sites, in the structure's order.", "The polarisation is averaged over about 0.1 eV."], "caution": "Some of these results are doubtful; see the notes after them.", "structure": {"origin_choice": 2, "cell": {"a": 4.043, "b": 11.964, "c": 8.973}, "sites": [["Zr", "2a", 0.25, 0.25, 0.2452], ["Zr", "4e", 0.25, 0.5471, 0.2519], ["Cu", "2a", 0.25, 0.25, 0.7317], ["Cu", "4e", 0.25, 0.1271, 0.9655], ["Cu", "4e", 0.25, 0.5982, 0.6285], ["Al", "2b", 0.25, 0.75, 0.0778], ["Al", "2b", 0.25, 0.75, 0.4464], ["Al", "4e", 0.25, 0.0978, 0.5228], ["Al", "4e", 0.25, 0.5787, 0.8989]], "relaxed_in": "r²SCAN", "starting_structure": "a calculated one from the Alexandria database"}, "values": {"magnetic_order": "ferromagnetic", "kind_of_order_is_decided_in_this_method": false, "net_moment_μB_per_formula_unit": 0.56, "magnetisation_T": 0.03, "site_moments_μB": {"Zr1": 0.15, "Zr2": 0.05}, "spin_polarisation_at_fermi_level_percent": 14, "list_of_orders": [{"order": "parallel spins", "energy_meV_per_magnetic_atom": 0}, {"order": "no moments", "energy_meV_per_magnetic_atom": 4.7}]}, "ground_state": {"method": "r²SCAN", "program": "dft", "energy_above_hull_meV_per_atom": 50}, "notes_on_the_results": {"notes": ["By their coarse meshes of k-points, the list's energies can be several meV off.", "The magnetic order is undecided, since the lowest states are too close to rank with confidence. One of them has no moments, and the values are for another. DFT often gives a metal weak moments that the real one lacks, so this one's may not be real.", "This is the lowest state found from seven collinear starts. The list's distances and energies, per magnetic atom, are from rougher runs with fewer k-points, on the structure relaxed from parallel spins. With the full k-points, and relaxed only where that promised a gain, the best other state lies 3.5 meV per magnetic atom higher. Most of the moment lies outside the spheres of the atoms that count as magnetic, so these energies aren't couplings between those atoms' spins. The atoms that count as magnetic here are 1/3 of the Zr."]}}